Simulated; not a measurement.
{"formula": "Ag3CuS2", "space_group": "I4_1/amd", "property": "the band gap in LAK, TASK, mTASK or HLE17, semilocal stand-ins for a hybrid", "method": {"name": "a meta-GGA made for gaps, starting from the crystal as relaxed in r²SCAN", "program": "VASP 6.6.1", "settings": {"functional": "LAK"}, "run_in": "LAK", "in_general": "Each meta-GGA is self-consistent on the ground state's structure and magnetic order, without spin–orbit coupling. Against measured gaps, our mean signed errors for s–p semiconductors and for insulators over 4.5 eV were: TASK +0.1 and −0.5 eV, mTASK +0.4 and +0.5, LAK −0.2 and −2.4, HLE17 −0.3 and −1.7, and r²SCAN −0.6 and −2.5. All were low for oxides with empty d shells, and TASK averaged −0.7 in oxides and fluorides. VASP gives the levels, and our own scripts find the band edges. Any check in GPAW calls Libxc through a wrapper of our own for LAK and HLE17, and makes some of its PAW files afresh."}, "structure": {"origin_choice": 2, "cell": {"a": 8.537, "c": 12.064}, "sites": [["Ag", "8c", 0, 0, 0], ["Ag", "16g", 0.3153, 0.5653, 0.875], ["Cu", "8e", 0, 0.25, 0.2245], ["S", "16h", 0, -0.0023, 0.2131]], "relaxed_in": "r²SCAN", "starting_structure": "a measured one from the Crystallography Open Database"}, "values": {"band_gap_in_LAK_in_eV": 0.82, "excess_of_the_least_direct_gap_over_the_band_gap_in_LAK_in_eV": 0}, "notes_on_the_results": {"notes": ["Band gap in LAK, by VASP, on the structure that r²SCAN gave: 0.82 eV, direct, at Γ.", "Band gap in r²SCAN itself, by our DFT code in the ground state: 0.47 eV, direct, at Γ."]}, "run_times": {"this_calculation": ["VASP, LAK ground state and band-edge search (24 atoms, 75 k-points): 31 min on 16 vCPUs (Intel Xeon)."]}}